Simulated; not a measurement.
{"formula": "TlAcTeO6", "space_group": "P-31c", "property": "electric field gradients and quadrupole couplings", "method": {"name": "r²SCAN", "program": "dft", "known_error": "In our tests on 74 crystals, 83 quadrupole couplings of various elements lay typically 10% from the measured ones, and within 25% four times in five, though small ones can be far off."}, "notes": ["The gradients are for atoms at rest. Vzz is the tensor's principal value of largest size. A coupling is the size of eQVzz/h, for the isotope's tabulated quadrupole moment Q (Stone, IAEA, INDC(NDS)-0833, 2021).", "Spin–orbit coupling is left out, which can move the gradients at and beside Tl and Te. In our tests it moved some heavy elements' by next to nothing, and Bi's in Bi₂Se₃ by over half.", "We haven't compared a gradient at Tl and Ac with measurement, so the known error doesn't cover it.", "The remaining notes are on the crystal's structure and ground state.", "The gap in r²SCAN is typically 20 to 30% too narrow, by our tests."], "structure": {"cell": {"a": 5.56, "c": 10.496}, "sites": [["Tl", "2c", "1/3", "2/3", 0.25], ["Ac", "2b", 0, 0, 0], ["Te", "2d", "2/3", "1/3", 0.25], ["O", "12i", 0.0435, 0.388, 0.6435]], "relaxed_in": "r²SCAN", "starting_structure": "a calculated one from the Alexandria database"}, "values": {"sites": {"Tl": {"Vzz_1e21_V_per_m2": 15.7, "asymmetry": 0.0}, "Ac": {"Vzz_1e21_V_per_m2": -11.4, "asymmetry": 0.0}, "Te": {"Vzz_1e21_V_per_m2": 1.33, "asymmetry": 0.0}, "O": {"Vzz_1e21_V_per_m2": 9.89, "asymmetry": 0.79, "Vzz_axis": "towards a neighbouring Te", "isotope": "17O", "quadrupole_coupling_size_MHz": 6.12, "highest_NQR_line_MHz": 1.68}}}, "ground_state": {"method": "r²SCAN", "program": "dft", "energy_above_hull_meV_per_atom": 0, "magnetic_order": "none"}, "notes_on_the_results": {"notes": ["By Löwdin's projections, O's p orbital along the axis of Vzz holds 1.49 electrons, and the two across it 1.75 each on average. These counts move charge from anions to cations, so they compare only between sites with like neighbours, and to about 0.03 electron. In our tests such counts followed large changes of a gradient, but not always those of about 10%."]}, "run_times": {"this_property": ["r²SCAN single point with electric field gradients (18 atoms, 196 k-points): 38 s on 4 vCPUs (Intel Xeon).", "r²SCAN single point (18 atoms, 196 k-points): 57 s on 4 vCPUs (Intel Xeon).", "Together these used 6.3 vCPU-minutes."]}}